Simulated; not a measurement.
{"film": "amorphous MgSiO₃", "guest": "Au", "charge": "+1", "method": "Plane-wave PAW DFT in our DFT code, at Γ, in fixed periodic cells with one added atom of the guest. Many starts were proposed by a learned potential, and r²SCAN found every structure here, with a cutoff of 330 eV, coarse grids and a held total spin. Energies are single points at those structures, with a free spin and the program's search for lower electronic states, in r²SCAN, r²SCAN+rVV10 and PBEsol at 570 eV, and in HSE06 and DD-PBE0 at 510 eV. (The cutoffs are smooth, and the program's warnings quote their upper ends, 10% higher.) Another method may prefer another site, spin or path than r²SCAN's. DD-PBE0 is PBE0 with 1/ε∞ of exact exchange, here 0.4. A full shell with a wide gap was tested for a magnetic state only in r²SCAN. There is no spin–orbit coupling, and no thermal or zero-point term. A cell's highest filled and lowest empty Kohn–Sham levels are given where they lie at the guest, shifted for its images, which can put them outside the gap.", "cells": "The film is modelled by 5 periodic cells, with no surface, which were chosen from 8 for a low energy and a wide gap. They were quenched from the melt, with springs to keep hot anions from pairing: 5 by the learned potential NEP89, under 1 GPa, at a median of about 9 K/ps. The learned potential PET-MAD-S 1.6 then annealed each briefly and kept whichever of 210 or more local disturbances lowered it, and r²SCAN+rVV10 relaxed it to zero stress. This record uses 2 of them.", "check_against_measurements": "This film and charge haven't been checked. In the method's main check, which it missed, singly charged ions' barriers in SiO₂ and As₂Se₃ were about a quarter too low. Six looser comparisons were from 56% too low to 31% too high, and four disputed or doubtful measurements were missed by factors of 2 to 9.", "known_errors": "Cells' barriers scatter by a median 21% of their mean. A missed chain leaves a barrier too high, and a missed site too low. Searched twice as hard from another seed, 11 barriers under 2.8 eV moved by a mean of 7% (37% at worst). Higher ones are usually too high: 11 moved by a mean of 12% (39% at worst), mostly downwards. The RPA, at r²SCAN's structures, differed from 113 full shells' barriers by a mean of 4%, and VASP's r²SCAN from 14 barriers by 1%. In cells four times as large, 9 barriers at charge +1 moved by a mean of 1.4%, and 3 other saddles weren't found again. Real films have rarer and deeper traps, and other defects, than a few small cells do.", "film_alone": {"atoms_in_a_cell": {"Mg": 22, "O": 66, "Si": 22}, "density_g_per_cm3": 2.81, "r²SCAN_permittivity_at_Γ_as_a_median_of_three_cells": {"static": 7.14, "optical": 2.53}, "gap_at_Γ_eV": {"r²SCAN": 4.49, "r²SCAN+rVV10": 4.39, "PBEsol": 3.8, "HSE06": 5.57, "DD-PBE0": 7.84}}, "definitions": "A cell's barrier is the highest top on the lowest chain of hops found that takes the guest from its lowest site to a site at least 10 Å away, and counts from the lowest site. The search, in r²SCAN, pulled the guest from the low sites in many directions, ran elastic bands between some of them, converged the saddles that mattered, and relaxed to both sides of each. The other methods were run only at the first site and r²SCAN's one or two highest tops, so they can miss their own highest. It's that atom's own barrier, with no field and no other defect. The charge is the whole cell's, and the barrier has no correction for its images. The film's strain energy is that of its atoms as they stand, with the guest taken away, over the untouched film. Its lasting change compares the last site with the first, each emptied and relaxed. Two of the film's atoms count as bonded up to 0.33 Å over their covalent radii's sum, unless both are Si, Ge, B or P and they share two or more N, O or C neighbours. A bond is listed as broken or made only if their distance also changes by over 0.5 Å, and a metal's contacts with metals, Si or Ge aren't listed.", "this_charge's_mean_energy_over_the_stablest_at_mid-gap_eV": {"r²SCAN": 0.0, "HSE06": 0.0}, "mean_barrier_eV": {"r²SCAN": 2.89, "r²SCAN+rVV10": 2.87, "PBEsol": 2.64, "HSE06": 2.86, "DD-PBE0": 2.84}, "methods_spread_percent_of_r²SCAN's": 9, "methods_agree_on_the_cells'_order": true, "rates": {"about": "log₁₀ of the rate a second of such a move, from each method's mean barrier, with an assumed prefactor of 10¹³ a second, no field, and the film and the charge unchanged. An error of 0.2 eV is 1.5 powers of ten at 400 °C.", "100 °C": {"r²SCAN": -26.0, "r²SCAN+rVV10": -25.8, "PBEsol": -22.7, "HSE06": -25.6, "DD-PBE0": -25.4, "r²SCAN's_slowest_and_fastest_cells": [-29.1, -22.8]}, "400 °C": {"r²SCAN": -8.6, "r²SCAN+rVV10": -8.5, "PBEsol": -6.8, "HSE06": -8.4, "DD-PBE0": -8.3, "r²SCAN's_slowest_and_fastest_cells": [-10.3, -6.9]}}, "by_cell": {"cell 1": {"search": "5 paths that a learned potential proposed, 297 pulls and 5 bands met 89 sites and 24 converged saddles, in 8,366 force calls, of which the last 4,795 gained little or nothing.", "barrier_eV": {"r²SCAN": 3.12, "r²SCAN+rVV10": 3.1, "PBEsol": 2.84, "HSE06": 3.1, "DD-PBE0": 3.17}, "r²SCAN": {"lowest_site": {"film's_bonds_changed": {"broken": {"Mg–O": 1}, "made": {"Mg–O": 2}}, "neighbours_Å": "O 2.01, O 2.06, Mg 3.35", "guest's_Bader_charge_e": 0.41, "cell's_moment_μB": 0, "highest_filled_level": {"over_the_film's_valence_edge_eV": -0.34, "share_on_the_guest": 0.43}, "film's_strain_energy_eV": 1.13, "atoms_within_3.6_Å_of_the_guest_xyz": "O -1.68 -0.49 -0.98; O 1.77 0.59 0.87; Si -2.48 0.78 -1.71; Si 1.72 2.12 1.55; Mg 3.12 -0.38 -0.26; O 0.22 2.70 1.63; O 2.34 -0.51 -2.12; O -2.28 2.18 -0.95; Mg 0.59 -0.52 -3.26; O 0.80 -3.22 -0.52; Mg -1.26 3.15 0.38; O 1.02 -0.47 3.39"}, "highest_top": {"distance_from_the_lowest_site_Å": 7.4, "film's_bonds_changed_since_then": {"broken": {"Mg–O": 6}, "made": {"Mg–O": 3}}, "neighbours_Å": "O 2.08, O 2.26, O 2.37, Mg 2.58", "guest's_Bader_charge_e": 0.42, "cell's_moment_μB": 0, "highest_filled_level": {"over_the_film's_valence_edge_eV": 0.05, "share_on_the_guest": 0.53}, "film's_strain_energy_eV": 2.35, "atoms_within_3.6_Å_of_the_guest_xyz": "O 1.18 -0.55 -1.62; O -1.84 -0.31 1.28; O 0.27 0.79 2.22; Mg 1.33 -1.01 1.96; Si 0.69 0.79 -2.41; O -0.24 1.92 -1.78; O -0.10 -2.36 1.79; Si -1.55 -1.73 2.05; O -2.86 -0.88 -0.97; Si -3.17 0.08 0.36; O 2.65 -1.82 0.74; O -2.99 1.61 -0.06; Mg -1.25 3.11 -0.69; Mg 2.47 -2.07 -1.25; O -0.14 3.35 1.01; Si 1.61 1.58 2.68"}, "hops": [{"top_eV": 2.6, "neighbours_at_the_top_Å": "O 2.17, O 2.43, Mg 2.53", "next_site_eV": 1.14, "neighbours_there_Å": "O 2.05, O 2.08", "guest_moves_Å": 4.8, "film's_largest_move_Å": 0.9, "lesser_sites_passed": 2}, {"top_eV": 3.12, "neighbours_at_the_top_Å": "O 2.08, O 2.26, O 2.37, Mg 2.58", "next_site_eV": 2.63, "neighbours_there_Å": "O 2.04, O 2.06, Mg 2.54", "guest_moves_Å": 3.4, "film's_largest_move_Å": 2.0}, {"top_eV": 2.86, "neighbours_at_the_top_Å": "O 2.06, O 2.21, O 2.44, Mg 2.58", "next_site_eV": 2.22, "neighbours_there_Å": "O 2.01, O 2.02, O 2.42, Mg 2.69", "guest_moves_Å": 1.4, "film's_largest_move_Å": 1.3}, {"top_eV": 2.84, "neighbours_at_the_top_Å": "O 2.04, O 2.27, O 2.31", "next_site_eV": 2.18, "neighbours_there_Å": "O 1.97, O 1.99, Mg 2.48", "guest_moves_Å": 2.0, "film's_largest_move_Å": 0.9, "lesser_sites_passed": 2}, {"top_eV": 2.6, "neighbours_at_the_top_Å": "O 2.06, O 2.15, Mg 2.49, O 2.60, Mg 3.06", "next_site_eV": 0.71, "neighbours_there_Å": "O 2.02, O 2.11, Mg 2.92", "guest_moves_Å": 1.8, "film's_largest_move_Å": 2.6, "lesser_sites_passed": 2}, {"top_eV": 1.14, "neighbours_at_the_top_Å": "O 2.08, O 2.43", "next_site_eV": 0.53, "neighbours_there_Å": "O 2.07, O 2.12, Mg 3.14", "guest_moves_Å": 1.4, "film's_largest_move_Å": 0.6}], "film's_bonds_changed_at_the_end": {"broken": {"Mg–O": 3}, "made": {"Mg–O": 2}}, "lasting_change_in_the_film_eV": 0.0}}, "cell 2": {"search": "172 pulls and 3 bands met 75 sites and 9 converged saddles, in 5,226 force calls, of which the last 4,153 gained little or nothing.", "barrier_eV": {"r²SCAN": 2.65, "r²SCAN+rVV10": 2.64, "PBEsol": 2.43, "HSE06": 2.61, "DD-PBE0": 2.52}, "r²SCAN": {"lowest_site": {"film's_bonds_changed": {"broken": {"Mg–O": 8}, "made": {"Mg–O": 6}}, "neighbours_Å": "O 2.01, O 2.11, Mg 3.34", "guest's_Bader_charge_e": 0.45, "cell's_moment_μB": 0, "highest_filled_level": {"over_the_film's_valence_edge_eV": -0.55, "share_on_the_guest": 0.43}, "film's_strain_energy_eV": 0.29, "atoms_within_3.6_Å_of_the_guest_xyz": "O 0.30 -0.61 1.89; O -0.21 1.03 -1.83; Si -0.06 2.61 -1.24; Si -0.58 -1.92 2.29; O 1.38 2.73 -0.42; Mg 0.43 1.17 2.85; O -2.04 -1.83 1.57; O -0.35 -2.78 -1.73; O -1.84 -0.83 -2.61; O -1.39 2.98 -0.46; Mg -1.49 -2.99 -0.10; O 2.21 1.63 1.92; Si -1.48 0.71 -2.93; Si 2.67 2.06 0.45; O -1.26 2.38 2.18; O 3.36 0.95 -0.52; O 0.01 -3.22 1.45"}, "highest_top": {"distance_from_the_lowest_site_Å": 6.6, "film's_bonds_changed_since_then": {"broken": {"Mg–O": 2}, "made": {"Mg–O": 4}}, "neighbours_Å": "O 2.02, O 2.21, O 2.50", "guest's_Bader_charge_e": 0.52, "cell's_moment_μB": 0, "lowest_empty_level": {"over_the_film's_valence_edge_eV": 3.34, "share_on_the_guest": 0.32}, "film's_strain_energy_eV": 0.8, "atoms_within_3.6_Å_of_the_guest_xyz": "O 0.93 1.46 -1.03; O 0.15 -2.10 0.66; O -1.20 -0.46 2.14; O -1.06 -1.76 -1.62; Si 0.08 -1.51 2.22; Si 0.26 1.46 -2.59; Si 1.77 2.41 0.01; O 1.38 -0.60 2.63; Si -0.77 -2.90 -0.49; O -1.32 1.64 -2.23; O -2.19 2.16 0.41; O 0.29 -0.06 -3.19; O 2.88 1.47 0.75; O 0.81 3.04 1.15; Si -1.99 2.64 -1.11; Si -0.63 -1.42 -3.16; Mg -1.03 2.88 1.85"}, "hops": [{"top_eV": 0.77, "neighbours_at_the_top_Å": "O 2.31, O 2.37, O 2.46", "next_site_eV": 0.58, "neighbours_there_Å": "O 2.12, O 2.19", "guest_moves_Å": 1.8, "film's_largest_move_Å": 0.6, "lesser_sites_passed": 2}, {"top_eV": 1.07, "neighbours_at_the_top_Å": "O 2.08, Mg 3.05", "next_site_eV": 0.71, "neighbours_there_Å": "O 2.02, O 2.20, Mg 2.89", "guest_moves_Å": 1.7, "film's_largest_move_Å": 0.9, "lesser_sites_passed": 1}, {"top_eV": 0.94, "neighbours_at_the_top_Å": "O 2.04, O 2.43, O 2.56, Mg 2.75", "next_site_eV": 0.51, "neighbours_there_Å": "O 1.99, O 2.06, Mg 2.66", "guest_moves_Å": 1.3, "film's_largest_move_Å": 0.5}, {"top_eV": 1.52, "neighbours_at_the_top_Å": "O 2.31, O 2.33, O 2.49", "next_site_eV": 1.11, "neighbours_there_Å": "O 2.10, O 2.18, Mg 3.16", "guest_moves_Å": 1.6, "film's_largest_move_Å": 1.0}, {"top_eV": 2.65, "neighbours_at_the_top_Å": "O 2.02, O 2.21, O 2.50", "next_site_eV": 0.11, "neighbours_there_Å": "O 2.00, O 2.10", "guest_moves_Å": 5.0, "film's_largest_move_Å": 0.3, "lesser_sites_passed": 2}, {"top_eV": 0.58, "neighbours_at_the_top_Å": "O 2.08, O 2.51", "next_site_eV": 0.51, "neighbours_there_Å": "O 2.07, O 2.19, Mg 2.73", "guest_moves_Å": 1.8, "film's_largest_move_Å": 0.2, "lesser_sites_passed": 1}], "film's_bonds_changed_at_the_end": {"broken": {"Mg–O": 3}, "made": {"Mg–O": 2}}, "lasting_change_in_the_film_eV": -0.02}}}, "run_times": ["further relaxations at one charge, in r²SCAN at the searches' cutoff, in our DFT code, 2 runs (111 atoms): 49 to 68 s each on one H100.", "a stretch of the search for hops, in r²SCAN at the searches' cutoff, in our DFT code, 3 runs (111 atoms): 331 to 574 s each on one H100.", "searches for saddles and their ends with a learned potential, and not DFT, 2 runs (111 atoms): 216 to 342 s each on one shared H100.", "saddles from proposed paths, in r²SCAN at the searches' cutoff, in our DFT code (111 atoms): 84 s on one H100.", "single points in r²SCAN, with the search for lower states, in our DFT code, 7 runs (110 to 111 atoms): 111 to 654 s each on 8 vCPUs (AMD EPYC 9755).", "single points in r²SCAN, then r²SCAN+rVV10, then PBEsol, with the search for lower states, in our DFT code, 4 runs (111 atoms): 93 to 174 s each on 8 vCPUs (AMD EPYC 9755).", "single points in HSE06, then DD-PBE0, with the search for lower states, in our DFT code (111 atoms): 186 s on 16 vCPUs (Intel Xeon 6975P-C).", "single points in HSE06, then DD-PBE0, with the search for lower states, in our DFT code, 3 runs (111 atoms): 16 to 27 s each on one H100.", "relaxations of the film with the guest taken out, in r²SCAN at the searches' cutoff, in our DFT code, 2 runs (110 atoms): 187 to 234 s each on 4 vCPUs (AMD EPYC 9755)."]}